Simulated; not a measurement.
{"formula": "Pb3Zn3(TeO6)(PO4)2", "space_group": "P321", "property": "lattice thermal conductivity", "of": {"temperature_K": 600}, "method": {"name": "the phonons' Boltzmann equation with three-phonon, four-phonon and isotope scattering, and wave-like tunnelling between branches, on forces from r²SCAN", "program": "The DFT code, phono3py 4.13 and FourPhonon 1.3, with our own scripts for the force constants", "known_error": "In our tests near 300 K, some in PBEsol, crystals that were too anharmonic for this method or had imaginary modes came out at 0.3 to 4 times the measured value."}, "notes": ["Wavevectors q are in the reciprocal axes of the conventional cell.", "The vibrations are calculated without spin–orbit coupling, which can shift them with such heavy atoms.", "The remaining notes are on the crystal's structure and ground state.", "The gap in r²SCAN is typically 20 to 30% too narrow, by our tests.", "With spin–orbit coupling a gap in r²SCAN is usually too narrow, so it needn't be nearer the real one than the gap without."], "caution": "Some of these results are doubtful; see the notes after them.", "values": {"conductivity_W_per_m_K": null}, "structure": {"cell": {"a": 8.402, "c": 5.195}, "sites": [["Pb", "3e", 0.4063, 0, 0], ["Zn", "3f", 0.7506, 0, 0.5], ["P", "2d", "1/3", "2/3", 0.4526], ["Te", "1a", 0, 0, 0], ["O", "2d", "1/3", "2/3", 0.7458], ["O", "6g", 0.0923, 0.2165, 0.7883], ["O", "6g", 0.2007, 0.7269, 0.3382]], "relaxed_in": "r²SCAN", "starting_structure": "a measured one from the Crystallography Open Database"}, "ground_state": {"method": "r²SCAN", "program": "dft", "energy_above_hull_meV_per_atom": 0, "magnetic_order": "none"}, "notes_on_the_results": {"notes": ["The conductivity isn't settled, since at 600 K the calculated widths of its phonons are on average 23.0% of their frequencies, counting none as over 100%, and we trust this perturbation theory only up to 8%. Without four-phonon scattering, whose calculated rates are unsure once they are so high, the mean width would be 10.7%. The fitted force constants give no imaginary phonon.", "The solution itself came to 0.69 W/(m K), as a mean over directions. That and the figures below may be far off, and count as no values. In our tests, crystals that were too anharmonic mostly came out at 0.4 to 0.9 times their measured conductivities, but CuI at 4 times. The force constants were fitted to the forces in 62 randomly displaced supercells, with Born charges found by perturbation theory with r²SCAN.", "By direction, the solution came to 0.66 W/(m K) in the plane of a and b, and 0.74 along c.", "The heat capacity is 2.71 MJ/(m³ K). In displacements as large as classical thermal motion's, the cubic forces are 20% of the harmonic ones. The strongest bonds set that figure, which says little of a loosely held atom. Over all the modes, most of which carry little heat, the phonons' widths are on average 23.0% of their frequencies, and would be 10.7% without four-phonon scattering. Four-phonon collisions make 38% of the scattering of those that carry the heat.", "Half of the heat is carried by phonons below 59 cm⁻¹, and nine tenths below 567, in a spectrum that reaches 1101 and whose widest gap runs from 734 to 947. Half is carried by free paths of over 0.50 nm, in modes that hold 2.0% of the heat capacity. Half is carried by phonons that are faster than 1.5 km/s, and half by those that live longer than 0.44 ps. These medians follow whichever modes still carry the heat, so more scattering can raise them.", "By frequency, in steps of 100 cm⁻¹ from zero, the shares of the heat are 55, 12, 8, 6, 2, 10 and 4%, with 4% above 700. By branch, counted from the lowest at each wavevector, the first 6 carry 10, 30, 8, 1, 1 and 1%, and the other 63 together 50%.", "These are the 8 modes with the largest shares of the heat on this mesh of 225 wavevectors, each with its number of equivalent wavevectors, its frequency, speed and lifetime, and their joint share: branch 2 at q = (1/5, 0, 0), ×6, 21 cm⁻¹, 2.1 km/s, 3.2 ps, 7.3%; branch 2 at q = (0, 1/5, 1/9), ×6, 25 cm⁻¹, 2.0 km/s, 3.5 ps, 6.0%; branch 3 at q = (0, 0, 1/9), ×2, 33 cm⁻¹, 4.4 km/s, 2.0 ps, 5.3%; branch 2 at q = (0, 0, 1/9), ×2, 16 cm⁻¹, 2.2 km/s, 7.6 ps, 5.3%; branch 2 at q = (1/5, 0, 1/9), ×6, 25 cm⁻¹, 1.9 km/s, 2.2 ps, 3.5%; branch 1 at q = (1/5, 0, 0), ×6, 20 cm⁻¹, 1.9 km/s, 1.9 ps, 3.4%; branch 1 at q = (0, 1/5, 1/9), ×6, 24 cm⁻¹, 1.8 km/s, 1.5 ps, 1.9%; branch 3 at q = (1/5, 0, 0), ×6, 36 cm⁻¹, 3.0 km/s, 0.41 ps, 1.9%. The modes nearest Γ also stand for the longer waves that the mesh misses, so their shares, and those of the lowest frequencies, depend on the mesh. The four-phonon rates are sampled at random, so the lifetime and share of a mode that is scattered mostly that way can be far off.", "It would be 16% higher without four-phonon scattering, the same with one isotope of each element, and the same by relaxation times. Tunnelling between modes gives 81% of it, or 0.56 W/(m K), which is left out of the shares of the heat above. Our own correction for the longest sound waves, which phono3py's mesh samples poorly, gives 2% of the conductivity. In grains of 100 nm, whose walls scatter every phonon, it is 0.68 W/(m K), or 99% as much. That includes 0.56 W/(m K) of tunnelling, which was calculated again with the walls' scattering added to the modes' widths. Of the heat in those grains, tunnelling aside, half is carried below 65 cm⁻¹ and nine tenths below 570, and the lowest three branches carry 46%. With tunnelling, the conductivity within such a grain is 0.66 W/(m K) along a, 0.66 along b and 0.73 along c. Tunnelling isn't calculated again for the mean values without four-phonon scattering and with one isotope of each element, but is held at 0.56 W/(m K).", "By the fitted force constants, the lowest optical mode at Γ is 43 cm⁻¹, moving the atoms mostly perpendicular to c, with 78% of its kinetic energy on Pb and 13% on O; and the lowest mode of the waves that double the cell, at M, is 31 cm⁻¹, with 81% of its kinetic energy on Pb. Under 40 cm⁻¹ the fit can be off by tens of cm⁻¹, and can hide a weak instability. A mode can be low because its atoms are heavy, so these shares needn't show which atom is held most loosely.", "At 600 K its phonons are strongly damped. Heat then also shifts their frequencies, which is left out, and can change the value by a third or more. The widths and the four-phonon share may be too high, and the conductivity too low, since the crystal has stiff bonds, with phonons up to 1101 cm⁻¹, and where such bonds swing, as in a molecular ion, this method can overstate four-phonon scattering.", "A separate calculation of its harmonic spectrum, by frozen waves, found no imaginary mode at its own wavevectors."]}, "run_times": {"this_property": ["Drawing of randomly displaced supercells: 3 s on 4 vCPUs (AMD EPYC).", "r²SCAN single point, 64 runs: from 9 s (69 atoms, 4 k-points) to 59 s (115 atoms, 2×2×2 k-mesh) on 16 vCPUs (AMD EPYC), summing to 20 min.", "r²SCAN single point, 2 runs (92 atoms, 2 k-points): 34 to 37 s each on 4 vCPUs (AMD EPYC).", "r²SCAN DFPT permittivity and Born charges with their ground state (23 atoms, 36 k-points, further k-points of its own for the field's response): 23 s on 16 vCPUs (AMD EPYC).", "phono3py and FourPhonon, phonon Boltzmann transport with three-phonon scattering and randomly sampled four-phonon processes, after a fit of force constants to given forces (23 atoms, 225 three-phonon q-points): 3.0 min on 16 vCPUs (Intel Xeon).", "Together these used 6.3 vCPU-hours."]}}